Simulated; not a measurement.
{"formula": "Li3AlF6", "space_group": "Pna2_1", "property": "point defect", "of": {"defect": "Mn on Li's site", "site_is_one_of": [["Li", "4a", 0.1041, 0.0474, 0], ["Li", "4a", 0.1253, 0.6452, 0.4892], ["Li", "4a", 0.1464, 0.4517, 0.994]]}, "method": {"name": "r²SCAN supercell at one k-point, searched from several starting structures in PBEsol, corrected for its size, and set against HSE06's band edges", "program": "VASP 6.6.1, with our DFT code for the band edges and the permittivity, and pydefect 0.10.1 for the correction", "known_error": "Twenty-nine levels of Ti to Cu, nearly all in tetrahedral semiconductors, were 0.2 eV from measured ones on average, but both in gaps of over 3.5 eV were 0.8 too high; formation energies were 0.5 eV off for Schottky and Frenkel pairs, nearly all in halides, and a like calculation of neutral oxygen vacancies was 0.8 eV off."}, "notes": ["Charges from +4 to −4 were calculated, in a supercell of 80 atoms whose images lie 9.5 Å apart. There, at one mean-value k-point, away from Γ, VASP relaxed 54 defect structures with PBEsol, and then, with r²SCAN, the best at each charge that the defect held. A relaxation stops, often at its first step in the second functional, once it is predicted to gain under 4 meV more in the first or 8 meV in the second, and that gain is counted. One that runs out of steps may have up to 50 meV left. The size correction (after Kumagai and Oba) uses a static permittivity of 6.8 to 7.7 by axis.", "Only the nearest neighbours are listed, so longer bonds may be left out.", "The remaining notes are on the crystal's structure and ground state.", "The gap of a halide in r²SCAN is typically 25 to 35% too narrow, by our tests."], "caution": "Some of these results are doubtful; see the notes after them.", "structure": {"cell": {"a": 9.433, "b": 8.188, "c": 4.853}, "sites": [["Li", "4a", 0.1041, 0.0474, 0], ["Li", "4a", 0.1253, 0.6452, 0.4892], ["Li", "4a", 0.1464, 0.4517, 0.994], ["Al", "4a", 0.1285, 0.2597, 0.496], ["F", "4a", 0.0127, 0.4101, 0.6645], ["F", "4a", 0.0241, 0.257, 0.1847], ["F", "4a", 0.0279, 0.0971, 0.6445], ["F", "4a", 0.2255, 0.4334, 0.356], ["F", "4a", 0.237, 0.2659, 0.8009], ["F", "4a", 0.2458, 0.1173, 0.3221]], "relaxed_in": "r²SCAN", "starting_structure": "a calculated one from the Materials Project"}, "values": {"stable_charges": null, "transition_levels": null, "formation_energy_with_fermi_level_at_valence_band_top_eV": null, "formation_energy_with_fermi_level_in_mid_gap_eV": null}, "ground_state": {"method": "r²SCAN", "program": "our DFT code", "energy_above_hull_meV_per_atom": 0, "magnetic_order": "none"}, "notes_on_the_results": {"notes": ["The band edges are HSE06's, by our DFT code, 10.7 eV apart. Aligned by the mean electrostatic potential, HSE06's valence-band top lies 1.13 eV below r²SCAN's, and its conduction-band bottom 0.28 eV above r²SCAN's, whose gap is 9.29 eV with the supercell's settings. Unless it is said below, a deep level stays put while those edges move, so its depth changes by that edge's shift.", "The defect's levels aren't settled, since at a charge of −3 and −4 the whole cell rearranged. Started from the same rearrangement, the perfect supercell gains nothing that matters in PBEsol, so the rearrangement is the defect's own, and reaches too far for this cell.", "The study goes on without counting those runs of the defect, so none of the numbers below is settled. That leaves no calculated state at a charge of −4, though one there may be stable. It may lie far lower, so any formation energy below may be far too high, and any charge beyond those that were calculated is a guess. As the Fermi level rises through the gap, the defect's charge goes from +3 to +2, then +1, then 0, then −1, then −2. (+3/+2) lies 1.49 eV above the valence-band top and 9.21 eV below the conduction-band bottom. (+2/+1) lies 2.78 eV above the valence-band top and 7.92 eV below the conduction-band bottom. (+1/0) lies 8.68 eV above the valence-band top and 2.02 eV below the conduction-band bottom. (0/−1) lies 8.76 eV above the valence-band top and 1.94 eV below the conduction-band bottom. (−1/−2) lies 10.08 eV above the valence-band top and 0.61 eV below the conduction-band bottom.", "At a charge of +3, with three unpaired electrons and 94% of the atoms' spin on one Mn, it has 6 F at 1.79 to 1.87 Å, where Li had 6 F at 1.89 to 2.17 Å, and one Li atom has moved 0.9 Å away from the defect's site. At a charge of +2, with four unpaired electrons and 95% of the atoms' spin on one Mn, it has 6 F at 1.84 to 2.08 Å, where Li had 6 F at 1.89 to 2.17 Å. At a charge of +1, with five unpaired electrons and 96% of the atoms' spin on one Mn, it has 6 F at 2.00 to 2.20 Å, where Li had 6 F at 1.89 to 2.17 Å. At a charge of 0, with four unpaired electrons and 97% of the atoms' spin on one Mn, it has 4 F at 2.02 to 2.43 Å, where Li had 6 F at 1.89 to 2.17 Å (of which 2 F are now 2.57 to 2.59 Å away), and lies 0.5 Å off the site. At a charge of −1, with five unpaired electrons and 96% of the atoms' spin on one Mn, it has 4 F at 2.00 to 2.33 Å, where Li had 6 F at 1.89 to 2.17 Å (of which 2 F are now 2.56 to 2.89 Å away), and lies 0.7 Å off the site, and one F atom has moved 1.4 Å off its site.", "Formation energy, not settled: 0.05 eV with the Fermi level in mid-gap (−9.56 eV at the valence-band top and 0.84 eV at the conduction-band bottom), under the conditions of growth that favour the defect most, with chemical potentials, counted from the elements at 0 K, of 0.00 eV for Mn and −2.01 eV for Li, in equilibrium with elemental Mn and solid LiMnAlF₆ from Alexandria. Where the energy is below zero, the defect would form until it had moved the Fermi level.", "At a charge of +2 the defect can capture an electron from the conduction-band bottom, which frees 7.92 eV. Its luminescence isn't settled, since its levels aren't, so these numbers are only for information. The atoms then move, by 2.8 amu^½ Å in mass-weighted distance, and give 2.68 eV to phonons, so the emission peaks at 5.24 eV. Of that relaxation, 0.84 eV is the correction for the cell's size, mostly for the ions' polarisation beyond it. The motion and its forces are only those within the cell. By the forces that set off that motion, the phonons' mean energy is 69 meV, and so the Huang–Rhys factor is 39. That makes the band 1.02 eV wide at half its height in the cold, and 1.09 eV at 300 K. The two states' parabolas cross 2.6 eV up, which is the classical barrier to capture without light. Any error in HSE06's gap passes into these energies.", "At a charge of −3 and −4 at least one starting structure didn't settle, or rearranged the whole cell, and is left out. It didn't settle on every site, so a lower one may have been missed. Where Mn has a partly filled d or f shell, its levels are less sure, since r²SCAN misplaces such a shell.", "These further numbers aren't settled. States at a charge of −3 and −4 aren't counted, since the whole cell rearranged. If they are counted, then by r²SCAN's own states, at +4, +3, +2, +1, 0, −1, −2, −3 and −4, (−2/−3) lies 0.61 eV below the conduction-band bottom, and the uncounted state at a charge of −4 misses being stable by 0.92 eV.", "Another form of this crystal is 2 meV per atom lower, so this one may be unstable to a distortion that this supercell can't hold."]}, "run_times": {"this_property": ["Our DFT code, r²SCAN single point (40 atoms, 45 k-points): 24 s on 4 vCPUs (Intel Xeon).", "Our DFT code, HSE06 single point (40 atoms, 16 k-points): 1.8 min on 16 vCPUs (AMD EPYC).", "Our DFT code, r²SCAN single point with band energies (40 atoms, 54 k-points, bands at 4 k-points): 10 s on 16 vCPUs (AMD EPYC).", "Our DFT code, r²SCAN DFPT Γ-point phonons, permittivity and Born charges with their ground state (40 atoms, 45 k-points, further k-points of its own for the field's response): 2.6 min on 16 vCPUs (AMD EPYC).", "pydefect, finite-size charge corrections, 59 runs: 2 to 4 s each on 4 vCPUs, summing to 2.3 min.", "Its runs, timed or not, include those on the perfect crystal, and any on an element, but not those behind its hull of competing phases."]}}